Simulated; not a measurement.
{"formula": "Rb3LiU3S8", "space_group": "R-3m", "property": "relaxed structure and formation energy", "method": {"name": "r²SCAN+rVV10", "program": "dft", "known_error": "On compounds of Pa to Cm in our tests, with or without rVV10, it missed over 50 measured formation enthalpies by 0.07 to 0.08 eV per atom and 147 volumes by 2.2% on average. Its competing phases and elements may have used any of our builds. Put on one zero, their energies agreed within 0.13 meV per atom in nine of ten, but about one magnetic run in fifty ended in another state."}, "notes": ["A learned potential took the relaxation's first steps, and DFT finished it. No distortion of lower symmetry was looked for, except any that an order of spins or orbitals brings, so the crystal may be unstable against one.", "The values with spin–orbit coupling rest on a further run, with no atom moved and the spins started along c. All the others leave it out. With Pa to Cm we haven't tested the coupling's effect on the formation energy against measurement, and it can differ much between functionals and between programs.", "The hull is built from a list of measured and predicted phases of these elements, in the same method. Most of those were relaxed by a learned potential and then loosely by DFT, which in a few left the potential's cell as it was.", "In our tests the cohesive energies of Th to Cm missed by up to 1 eV per atom.", "A label such as S1 counts that element's sites, in the structure's order.", "The formation energy is relative to bcc Rb, bcc Li, α-U and orthorhombic S₈.", "Our list of phases has no other structure of this formula, so none was compared.", "A partly filled 5f shell has several states in r²SCAN, and a calculation can end in one that is up to 0.1 eV per atom above the lowest, with another gap and another ranking of the magnetic orders.", "The moments on uranium are the spins alone, without the orbital moment, which opposes the spin and is usually as large or larger. The real moments on uranium, and their order, may be quite different, or they may vanish.", "Uranium has no stable isotope, so this crystal is radioactive.", "r²SCAN+rVV10 can choose the wrong magnetic order, or give one to a crystal that really has none."], "caution": "Some of these results are doubtful; see the notes after them.", "values": {"formation_energy_eV_per_atom": -1.703, "energy_above_hull_meV_per_atom": 36, "cohesive_energy_eV_per_atom": 4.82, "band_gap_eV": 0.51, "gap_is_direct": false, "least_direct_gap_eV": 0.59, "density_g_per_cm3": 4.79, "volume_Å3_per_atom": 28.52, "magnetic_order": "ferromagnetic", "kind_of_order_is_decided_in_this_method": false, "net_moment_μB_per_formula_unit": 6.0, "formation_energy_with_spin_orbit_eV_per_atom": -1.707, "band_gap_with_spin_orbit_eV": 0.41, "dimensions_of_bonding": 3, "is_polar": false, "nearest_neighbours_Å": {"U–S": 2.69, "Li–S": 2.8, "Rb–S": 3.28}, "neighbours": {"Rb": "6 S (2 at 3.28 and 4 at 3.36 Å) [RbS₆ octahedron, angles 75 to 105°]", "Li": "6 S at 2.80 Å [LiS₆ octahedron, angles 83 to 97°]", "U": "6 S (4 at 2.69 and 2 at 2.76 Å) [US₆ octahedron, angles 85 to 95°]", "S1": "3 U at 2.76 Å and 3 Rb at 3.28 Å", "S2": "2 U at 2.69 Å, 1 Li at 2.80 Å and 2 Rb at 3.36 Å"}, "lowest_mixture_of_other_formulas": [{"formula": "Rb2U2S5", "space_group": "Cmce", "share_of_atoms": 0.6, "formation_energy_eV_per_atom": -1.749, "structure_is_from": "Alexandria"}, {"formula": "RbLiUS3", "space_group": "Cmcm", "share_of_atoms": 0.4, "formation_energy_eV_per_atom": -1.723, "structure_is_from": "OQMD"}], "energy_above_that_mixture_meV_per_atom": 36}, "structure": {"cell": {"a": 8.057, "c": 22.827}, "sites": [["Rb", "9d", 0.5, 0, 0.5], ["Li", "3a", 0, 0, 0], ["U", "9e", 0.5, 0, 0], ["S", "6c", 0, 0, 0.268], ["S", "18h", 0.1604, 0.8396, 0.6045]], "relaxed_in": "r²SCAN+rVV10", "before_relaxation": {"source": "a calculated one from the Alexandria database", "space_group": "R-3m", "cell": {"a": 8.038, "c": 23.231}, "sites": [["Rb", "9d", 0.5, 0, 0.5], ["Li", "3a", 0, 0, 0], ["U", "9e", 0.5, 0, 0], ["S", "6c", 0, 0, 0.2689], ["S", "18h", 0.1604, 0.8396, 0.6056]]}}, "notes_on_the_results": {"notes": ["Through its 6 S, Li shares edges with 6 U. Through its 6 S, U shares edges with 2 Li and 4 U. That count leaves out Rb.", "The magnetic order is undecided, since the lowest states are too close to rank with confidence.", "The band gap is indirect, from Γ to a point near k = (0.32, 0.35, 0.07). Both edges of the gap belong to the majority spin. The least direct gap within one spin lies at a point near k = (0.25, 0.38, 1). r²SCAN puts the filled 5f levels of uranium too high and the empty ones too low, so the real gap may be much wider than r²SCAN's. Here k is in the reciprocal axes of the conventional cell.", "Spin–orbit coupling changes the gap by at most a third, and on average narrows the direct gaps by under a third of the least one, so the bands are taken not to be inverted by it."]}, "run_times": {"relaxation_and_ground_state": ["The learned potential PET-OMat, first guess at the structure, which DFT may not use (15 atoms): 8 s on 4 vCPUs (Intel Xeon).", "r²SCAN+rVV10 single point, 2 runs (15 atoms): 18 s (4×4×4 k-mesh, light settings) and 22 s (25 k-points, spin-polarised) on 4 vCPUs (Intel Xeon).", "r²SCAN+rVV10 single point, 7 runs (spin-polarised): from 9 s (15 atoms, 128 k-points) to 61 s (60 atoms, 16 k-points, light settings) on 16 vCPUs, summing to 3.0 min.", "r²SCAN+rVV10 relaxation, 5 runs (spin-polarised): from 63 s (15 atoms, 108 k-points, 2 steps) to 3.6 min (15 atoms, 4×4×4 k-mesh, 6 steps) on 16 vCPUs, summing to 12 min.", "r²SCAN+rVV10 single point with band energies, 3 runs (15 atoms, spin-polarised): from 17 s (3×3×3 k-mesh, bands at 18 k-points) to 36 s (100 k-points, bands at 53 k-points) on 16 vCPUs (Intel Xeon), summing to 77 s.", "r²SCAN+rVV10+SOC single point with band energies, 2 runs (15 atoms, 3×3×3 k-mesh): 34 s (bands at 18 k-points) and 47 s (with a search for the band edges over many further k-points) on 16 vCPUs.", "Together these used 4.6 vCPU-hours."]}}